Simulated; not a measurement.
{"material": "amorphous SiO₂/largely crystalline HfO₂ with an oxide layer of 75% Gd and 25% Ca", "family": "dipole layers between amorphous silica and largely crystalline hafnia", "design": {"dopant": "Gd", "codopant": "Ca", "share": 25}, "added_cations_1e14_per_cm2": {"Ca": 1.81, "Gd": 5.44}, "method": "Learned potentials made this structure. NEP89 quenched the two films, and PET-MAD relaxed them, and then, with every mass set to 25 u, melted the middle of the stack at 5000 K, held it at 3200 K for 4.5 ps, cooled it to 1400 K in 9 ps and then to 100 K, and relaxed it. r²SCAN in VASP at 420 eV (PAW, Γ point, dipole correction) then relaxed it for up to 12 steps, towards 0.12 eV/Å. Atoms tagged 0 stayed where the potentials put them, and those tagged 2 moved as one body. A threshold shift is the vacuum step of a blank, which is the same stack with a layer of HfO₂, less this stack's. The learned potential is poor for open 4f shells, so it melted Y in place of Gd, and only the DFT relaxation tells the two apart. There Gd is trivalent, with its 4f electrons held in the core, so their levels are left out of the gap. Our DFT code has no PAW file of Eu, Gd or Yb with 4f in the core, so VASP calculated these cells. The undoped ones are our DFT code's.", "check_against_measurements": "This method missed its check: for six elements, differences between mean shifts were 0.32 V off, where 0.25 was allowed and predicting no change gives 0.44. That supports a large change's direction, and not its size. The other quantities are unchecked. No measured shift was compared for Ca. Measured with Gd alone, in other stacks: about −0.35 V from a cap of unknown dose, though +0.11 V without the gate's silicon overlayer (Caraveo-Frescas et al., Applied Physics Letters, 2012).", "limits": "There is no silicon channel, gate metal or fixed charge, and the layer was put at the interface by hand. The potentials have no explicit long-range electrostatics. PET-MAD's energies favour large dipoles more than r²SCAN's do, so it probably exaggerates differences between layers. The slab's free faces can set its gap. The melt's height is fixed by an assumed volume for each oxide, which the added thickness mostly repeats.", "note": "This is one small glass. Its step scatters from glass to glass by 0.6 to 1.2 V, depending on the layer, so only the mean of many is a prediction. A state's shares are of its weight inside VASP's PAW spheres, and another division would give other shares.", "zero_of_the_shifts": "The blank only adds HfO₂ to HfO₂, which should shift nothing, yet its vacuum step lies 0.26 ± 0.05 V from that of the stack with no layer, for an unknown cause. So the zero of these shifts is unsure by about that much, and those from the blank were mostly more negative than the measured ones.", "threshold_shift_of_all_cells_V": {"mean": -0.67, "standard_error": 0.079, "cells": 127, "mean_from_the_stack_with_no_layer": -0.409}, "r2SCAN": {"vacuum_step_hafnia_less_silica_eV": -0.972, "slab_gap_eV": 4.144, "highest_filled_state_shares": {"Si": 0.0, "O": 0.94, "Hf": 0.06, "Gd": 0.0, "Ca": 0.0}, "lowest_empty_state_shares": {"Si": 0.0, "O": 0.18, "Hf": 0.51, "Gd": 0.29, "Ca": 0.01}, "threshold_shift_V": 0.01, "largest_force_left_eV_per_angstrom": 0.221, "dopants": {"Ca": {"effective_coordination_number": 3.75, "oxygen_bond_angstrom": 2.302, "share_of_its_oxygens_on_Si": 0.5, "share_of_its_oxygens_on_Hf": 0.5}, "Gd": {"effective_coordination_number": 5.73, "oxygen_bond_angstrom": 2.344, "share_of_its_oxygens_on_Si": 0.29, "share_of_its_oxygens_on_Hf": 0.74}}, "Si_O_Si_bridges": 43, "oxygens_on_one_Si": 10, "O_O_bonds": 0}, "structure_from_the_learned_potentials": {"cell_angstrom": [10.5, 10.5, 29.0], "elements": "Si O Si O O Si Si O Si O O O O Si O Si O O O O Si O Si O O Si Si Si O O O O Si O O Si O O O Si O O O Si O Si O O O O O O O Si Si O O O O O O O Si Si Si O Si O O Si O O Hf Hf Hf Hf Hf O O O Hf Hf O Hf Hf O O O O O O Hf O O O O O O Hf Hf O Hf O O O O O O Hf O O O Hf O Hf O Hf Hf O O O O O Hf O Hf O O O O O Hf Hf O Hf Hf O O O O O O O O O Gd Gd O O O Ca Gd O O Gd Gd O O O O O Ca Gd", "tags": "1111001010010000000001011110000101010010101000101011001100011111111100112221222221112211211212121111121211121212221211212212121212211221211121221111111111111111111", "positions_angstrom": [[7.034, 4.75, 9.056], [10.276, 0.396, 11.986], [1.046, 1.259, 11.407], [3.645, 7.939, 11.955], [0.617, 8.298, 5.707], [5.634, 7.336, 8.387], [4.872, 3.352, 12.831], [6.863, 6.361, 8.837], [4.038, 8.27, 13.513], [8.092, 10.269, 7.783], [0.619, 5.64, 5.842], [5.129, 7.974, 9.806], [3.835, 1.949, 5.216], [0.667, 4.243, 6.673], [4.625, 6.351, 7.561], [8.202, 0.136, 6.188], [4.425, 3.103, 7.458], [7.179, 9.641, 5.377], [0.771, 4.534, 8.271], [8.822, 2.155, 8.417], [4.677, 1.736, 8.296], [8.178, 4.433, 10.101], [8.435, 2.931, 7.05], [2.671, 8.818, 9.515], [7.886, 10.058, 12.759], [4.053, 3.94, 10.042], [3.906, 0.515, 12.392], [1.352, 7.004, 6.303], [7.817, 1.752, 6.066], [5.42, 7.312, 5.215], [9.778, 3.491, 6.35], [0.23, 8.65, 10.259], [3.579, 0.453, 5.859], [8.542, 2.22, 12.415], [2.006, 3.444, 6.24], [3.899, 8.734, 10.548], [9.753, 10.49, 5.708], [1.272, 7.04, 7.936], [5.557, 4.324, 9.599], [5.799, 8.831, 5.781], [4.376, 10.198, 11.051], [2.869, 7.014, 5.754], [2.345, 0.915, 12.375], [7.788, 0.97, 8.831], [6.238, 1.427, 8.62], [0.658, 9.84, 6.204], [9.082, 6.972, 11.607], [2.009, 0.063, 5.65], [0.701, 6.059, 10.389], [0.725, 9.852, 7.813], [8.092, 0.524, 10.347], [4.095, 9.94, 13.681], [3.978, 0.544, 7.437], [3.627, 3.347, 6.062], [1.273, 7.083, 14.176], [1.368, 0.55, 9.971], [5.976, 8.555, 7.374], [4.214, 4.76, 5.463], [7.401, 4.099, 7.573], [2.739, 7.889, 14.496], [0.05, 7.621, 15.104], [3.902, 2.323, 9.65], [0.073, 7.368, 11.239], [1.538, 5.739, 9.014], [8.669, 0.681, 11.886], [3.94, 4.02, 11.663], [1.215, 9.582, 9.343], [1.584, 5.656, 14.873], [4.566, 9.791, 5.299], [4.319, 6.324, 5.959], [0.733, 2.809, 11.283], [2.976, 5.082, 9.452], [6.744, 4.452, 22.253], [9.332, 2.699, 23.352], [4.081, 9.701, 23.344], [10.269, 1.47, 17.075], [9.334, 9.699, 23.349], [8.185, 0.952, 23.777], [5.335, 6.2, 21.768], [2.614, 6.201, 21.964], [1.498, 4.452, 22.256], [4.984, 4.735, 18.761], [4.635, 4.968, 16.748], [1.986, 2.498, 19.137], [9.331, 6.198, 23.351], [5.376, 4.455, 23.728], [8.504, 6.278, 17.126], [1.6, 4.214, 20.18], [0.125, 7.954, 23.718], [3.862, 8.172, 19.898], [6.898, 2.003, 15.003], [1.498, 7.952, 22.248], [6.655, 10.029, 18.238], [8.184, 4.452, 23.78], [9.097, 8.341, 18.688], [0.124, 4.447, 23.726], [0.981, 7.348, 12.609], [1.702, 0.81, 20.08], [5.494, 1.391, 18.612], [0.989, 5.967, 19.471], [3.992, 2.849, 19.037], [6.747, 7.947, 22.25], [4.601, 8.174, 16.81], [2.611, 2.704, 21.968], [9.213, 0.934, 18.811], [1.235, 7.856, 20.124], [1.789, 1.338, 17.259], [0.086, 2.694, 21.77], [7.876, 3.398, 13.949], [7.866, 6.198, 21.958], [3.186, 5.71, 18.786], [5.332, 2.71, 21.768], [6.748, 0.952, 22.25], [2.611, 9.702, 21.956], [5.329, 8.466, 18.718], [5.374, 0.953, 23.716], [2.368, 9.38, 19.484], [8.133, 9.928, 19.606], [8.185, 7.945, 23.777], [9.538, 5.227, 19.543], [7.86, 2.704, 21.963], [2.934, 7.956, 23.775], [6.986, 4.612, 15.381], [4.082, 2.703, 23.354], [9.587, 10.232, 16.279], [1.495, 0.952, 22.25], [6.982, 8.086, 20.079], [2.934, 0.95, 23.775], [0.793, 6.11, 17.501], [0.083, 9.703, 21.764], [5.375, 7.952, 23.721], [5.522, 3.184, 15.911], [9.404, 8.236, 16.641], [2.934, 4.455, 23.785], [4.083, 6.202, 23.354], [7.975, 6.398, 19.162], [5.334, 9.698, 21.761], [7.71, 8.324, 15.679], [0.136, 3.002, 18.43], [6.933, 4.663, 19.954], [0.09, 6.197, 21.771], [4.856, 1.335, 16.634], [0.125, 0.947, 23.724], [7.857, 9.699, 21.967], [4.058, 10.375, 18.615], [8.851, 3.056, 19.821], [6.352, 6.622, 15.951], [4.92, 1.726, 12.552], [4.306, 3.491, 14.338], [6.274, 3.139, 17.92], [7.627, 10.434, 14.976], [9.74, 4.323, 11.479], [2.021, 8.856, 17.585], [9.382, 4.711, 13.689], [2.845, 6.566, 16.787], [10.081, 4.987, 15.845], [6.074, 6.524, 18.271], [6.952, 1.137, 20.131], [5.437, 7.586, 13.899], [9.606, 2.835, 15.813], [6.374, 3.942, 12.752], [7.23, 7.982, 12.168], [3.328, 10.252, 16.475]]}, "structure_after_r2SCAN": {"cell_angstrom": [10.5, 10.5, 29.0], "elements": "Si O Si O O Si Si O Si O O O O Si O Si O O O O Si O Si O O Si Si Si O O O O Si O O Si O O O Si O O O Si O Si O O O O O O O Si Si O O O O O O O Si Si Si O Si O O Si O O Hf Hf Hf Hf Hf O O O Hf Hf O Hf Hf O O O O O O Hf O O O O O O Hf Hf O Hf O O O O O O Hf O O O Hf O Hf O Hf Hf O O O O O Hf O Hf O O O O O Hf Hf O Hf Hf O O O O O O O O O Gd Gd O O O Ca Gd O O Gd Gd O O O O O Ca Gd", "tags": "1111001010010000000001011110000101010010101000101011001100011111111100112221222221112211211212121111121211121212221211212212121212211221211121221111111111111111111", "positions_angstrom": [[7.01, 4.754, 9.039], [10.221, 0.558, 11.992], [0.984, 1.389, 11.362], [3.507, 8.075, 11.884], [0.617, 8.298, 5.707], [5.634, 7.336, 8.387], [4.738, 3.487, 12.725], [6.863, 6.361, 8.837], [3.891, 8.405, 13.426], [8.092, 10.269, 7.783], [0.619, 5.64, 5.842], [5.044, 7.995, 9.745], [3.835, 1.949, 5.216], [0.667, 4.243, 6.673], [4.625, 6.351, 7.561], [8.202, 0.136, 6.188], [4.425, 3.103, 7.458], [7.179, 9.641, 5.377], [0.771, 4.534, 8.271], [8.822, 2.155, 8.417], [4.677, 1.736, 8.296], [8.146, 4.412, 10.079], [8.435, 2.931, 7.05], [2.65, 8.956, 9.472], [7.836, 10.312, 12.889], [4.017, 3.962, 9.949], [3.854, 0.624, 12.293], [1.352, 7.004, 6.303], [7.817, 1.752, 6.066], [5.42, 7.312, 5.215], [9.778, 3.491, 6.35], [0.198, 8.742, 10.214], [3.579, 0.453, 5.859], [8.488, 2.411, 12.339], [2.006, 3.444, 6.24], [3.884, 8.82, 10.486], [9.753, 10.49, 5.708], [1.272, 7.04, 7.936], [5.536, 4.312, 9.557], [5.799, 8.831, 5.781], [4.373, 10.287, 10.992], [2.869, 7.014, 5.754], [2.29, 1.004, 12.3], [7.788, 0.97, 8.831], [6.238, 1.427, 8.62], [0.658, 9.84, 6.204], [9.045, 7.006, 11.486], [2.009, 0.063, 5.65], [0.706, 6.118, 10.331], [0.725, 9.852, 7.813], [8.066, 0.582, 10.372], [3.983, 10.076, 13.623], [3.978, 0.544, 7.437], [3.627, 3.347, 6.062], [1.049, 7.297, 14.078], [1.271, 0.671, 9.926], [5.976, 8.555, 7.374], [4.214, 4.76, 5.463], [7.401, 4.099, 7.573], [2.563, 8.023, 14.362], [-0.114, 8.1, 14.859], [3.874, 2.325, 9.628], [0.023, 7.424, 11.114], [1.536, 5.751, 8.977], [8.608, 0.834, 11.907], [3.812, 4.098, 11.548], [1.194, 9.684, 9.335], [1.203, 5.932, 14.942], [4.566, 9.791, 5.299], [4.319, 6.324, 5.959], [0.715, 2.944, 11.268], [2.982, 5.107, 9.34], [6.185, 4.913, 21.911], [8.772, 3.16, 23.01], [3.522, 10.162, 23.002], [9.873, 1.718, 16.829], [8.774, 10.159, 23.007], [7.625, 1.413, 23.435], [4.776, 6.661, 21.427], [2.054, 6.662, 21.622], [0.938, 4.913, 21.914], [4.512, 5.095, 18.507], [4.36, 5.275, 16.526], [1.501, 2.993, 18.796], [8.771, 6.658, 23.009], [4.816, 4.916, 23.386], [8.052, 6.608, 17.021], [1.002, 4.662, 19.849], [-0.435, 8.415, 23.376], [3.302, 8.511, 19.471], [6.629, 2.227, 14.909], [0.938, 8.413, 21.906], [6.262, 10.432, 17.896], [7.624, 4.913, 23.438], [8.628, 8.67, 18.523], [-0.435, 4.908, 23.384], [0.892, 7.396, 12.5], [1.204, 1.308, 19.743], [5.027, 1.764, 18.378], [0.356, 6.446, 19.271], [3.513, 3.22, 18.704], [6.187, 8.408, 21.908], [4.206, 8.67, 16.56], [2.051, 3.165, 21.626], [8.797, 1.368, 18.578], [0.726, 8.351, 19.814], [1.381, 1.719, 17.012], [-0.473, 3.155, 21.428], [7.741, 3.512, 13.86], [7.306, 6.659, 21.616], [2.699, 5.97, 18.498], [4.772, 3.171, 21.426], [6.188, 1.413, 21.908], [2.051, 10.163, 21.614], [4.858, 8.916, 18.456], [4.814, 1.414, 23.375], [1.894, 9.852, 19.168], [7.703, 10.328, 19.302], [7.625, 8.406, 23.435], [8.989, 5.613, 19.295], [7.3, 3.164, 21.621], [2.375, 8.416, 23.433], [6.838, 4.811, 15.294], [3.522, 3.164, 23.012], [9.16, 10.42, 16.271], [0.936, 1.412, 21.908], [6.464, 8.57, 19.805], [2.375, 1.411, 23.433], [0.18, 6.839, 17.331], [-0.476, 10.164, 21.422], [4.816, 8.413, 23.379], [5.305, 3.49, 15.736], [9.21, 8.414, 16.494], [2.374, 4.916, 23.443], [3.523, 6.663, 23.012], [7.439, 6.84, 18.986], [4.774, 10.158, 21.419], [7.622, 8.396, 15.266], [-0.326, 3.524, 17.891], [6.377, 5.094, 19.714], [-0.47, 6.658, 21.429], [4.503, 1.688, 16.415], [-0.435, 1.408, 23.382], [7.298, 10.16, 21.626], [3.624, 10.764, 18.394], [8.228, 3.46, 19.438], [6.064, 6.818, 15.809], [4.832, 1.852, 12.51], [4.091, 3.703, 14.186], [5.955, 3.458, 17.789], [7.089, 10.589, 15.056], [9.691, 4.465, 11.462], [1.555, 9.328, 17.277], [9.146, 4.964, 13.668], [2.413, 7.106, 16.684], [9.691, 5.112, 15.853], [5.576, 6.954, 18.079], [6.481, 1.506, 19.835], [5.277, 7.731, 13.84], [9.227, 2.924, 15.442], [6.232, 4.077, 12.682], [7.642, 8.062, 12.876], [2.955, 10.66, 16.115]]}, "run_times": ["melt and quench of 2 cells with the learned potential PET-MAD, 64 runs (163 atoms): 2,271 to 5,568 s each on 4 vCPUs (AMD EPYC, Intel Xeon).", "r²SCAN relaxation in VASP, 127 runs (163 atoms): 936 to 10,244 s each on 16 vCPUs (AMD EPYC, Intel Xeon).", "HSE06 single point in VASP, 4 runs (163 atoms): 1,462 to 2,427 s each on 16 vCPUs (AMD EPYC, Intel Xeon)."]}